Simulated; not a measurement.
{"formula": "CaMg5Ga2", "space_group": "Immm", "property": "optical response and colour of a metal", "method": {"name": "r²SCAN", "program": "dft", "known_error": "In our tests on 21 metals, its reflectance near 633 nm missed the measured one by 4 percentage points in the median, but by 19 to 28 in copper, TiN and AuAl₂, and in an earlier test by 38 in VN."}, "notes": ["The spectrum is that of independent particles, without local fields or spin–orbit coupling. The free electrons' damping isn't calculated, but taken as 0.1 eV. The transitions between bands are smeared by 0.1 eV, and their lifetimes, which would smooth peaks and dips, are left out.", "A reflectance is a flat surface's at normal incidence, and the colour is that of its mirror reflection in daylight. They and ε are means over polarisations. The film is free-standing and has that mean ε, and the sunlight is AM1.5G. The sphere is far smaller than the wavelength, and a value for a range is a mean over photon energy.", "The lowest plasmon is taken as the first energy at which ε₁ rises through zero with an ε₂ under 2, or under 5 if that zero is sharp. The strongest peak of energy loss can lie far higher. Over 8 eV ε₁ often grazes zero, so the plasmon can be many eV wide, and another zero could have counted. Its energy hasn't been tested against measurement."], "structure": {"cell": {"a": 4.372, "b": 8.253, "c": 10.214}, "sites": [["Ca", "2a", 0, 0, 0], ["Mg", "2d", 0.5, 0, 0.5], ["Mg", "8l", 0, 0.1816, 0.3405], ["Ga", "4j", 0.5, 0, 0.2309]], "relaxed_in": "r²SCAN", "starting_structure": "a calculated one from the Alexandria database"}, "values": {"unscreened_plasma_energy_of_free_electrons_eV": 4.69, "least_unscreened_plasma_energy_over_polarisations_eV": 4.52, "polarisation_of_plasmon_and_onset": "none, as they are those of the mean ε", "lowest_plasmon_eV": 11.66, "interband_onset_eV": null, "reflectance_percent": {"450 nm": 69, "550 nm": 67, "633 nm": 67, "650 nm": 67}, "permittivity_at_633_nm": {"ε1": -12, "ε2": 29}, "interband_ε2": {"0.5 eV": 37, "0.75 eV": 27, "1 eV": 24, "1.25 eV": 24, "1.5 eV": 33, "2 eV": 27, "3 eV": 12, "5 eV": 2.3}, "plasmonic_quality_−ε1/ε2_at_633_nm": 0.42, "colour_CIELAB": {"L*": 85, "a*": 1, "b*": -1, "C*": 2}, "sunlight_absorbed_by_an_opaque_piece_percent": 35, "daylight_through_a_10_nm_film_percent": 17, "width_of_hyperbolic_range_eV": 0.0, "absorption_of_a_small_sphere_in_water_um2_per_um3": {"400 to 700 nm": 12, "700 to 1350 nm": 4.4}, "mean_interband_ε2_from_800_to_2500_nm": 28}, "ground_state": {"method": "r²SCAN", "program": "dft", "energy_above_hull_meV_per_atom": 13, "magnetic_order": "none"}, "notes_on_the_results": {"notes": ["The free electrons' plasma energy is 4.69 eV (4.6 along a, 4.5 along b and 5.0 along c). The mean ε₁ first rises through zero at 1.08 eV, but with an ε₂ of 26 that is too damped to count as a plasmon. The lowest zero that is sharp, or has little loss, is the plasmon at 11.66 eV.", "Up to 8 eV, the mean ε₂ of the transitions between bands has a local peak of 42 at 1.7 eV. It is already over 1 at 0.3 eV, the lowest energy that is looked at, so no onset is given. A clear window, in which it stays under 1 just above the plasmon, is looked for only where the plasmon lies under 5 eV.", "At 633 nm, by axis, ε is −12 + 32i along a, −19 + 31i along b and −5.3 + 25i along c. Depending on the polarisation, it reflects 68% along a, 73% along b and 61% along c, a contrast of 12 points.", "The absorption of a small sphere of it in water has no strong, clear peak between 0.5 and 5 eV, but rises to 176 μm² per μm³ by 5 eV. The sphere's plasmon needs ε₁ near −3.5 and a small ε₂.", "From 0.95 eV to 1.19 eV, ε₁ is negative for one polarisation and positive for another, and that is the widest of several such stretches. But to count as hyperbolic it has to be larger in size than ε₂ in both, and no such range is 0.05 eV wide. Within that stretch it comes nearest at 1.03 eV, where ε is −5.8 + 23i along a, 7.6 + 30i along b and −6.6 + 25i along c."]}, "run_times": {"this_property": ["r²SCAN single point with independent-particle optics (8 atoms, 360 k-points, 101 bands, k·p interpolation between the k-points): 1.8 min on 4 vCPUs (AMD EPYC)."]}}